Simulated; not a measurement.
{"formula": "BiPdTe", "space_group": "Pmn2_1", "property": "orbital make-up of the electronic states", "method": {"name": "r²SCAN+rVV10, with Löwdin's projections of the states", "program": "our DFT code", "known_error": "In our tests on 61 crystals, our DFT code and VASP agreed within 0.05 eV on a centre and 1 point on a share nine times in ten, but another choice of orbitals often changes a share by 10 to 60% of itself, and typically moves a centre by 0.1 eV, or by 0.3 for an early metal's d and 0.7 for a metal's p."}, "notes": ["Our DFT code projects the states on free atoms' orbitals, made orthogonal by Löwdin's method, and our own script averages over energy, so counts and shares are approximate.", "A shell's centre is the mean energy of the middle 80% of its filled states, over all its element's atoms, and its marks are the means around their 10% and 90% points. Its count includes its share of the bonds, so a formally empty shell has one too.", "Energies are from the Fermi level, and states are counted down to −12 eV, or −17 for Bi 6s, Bi 6p, Te 5s and Te 5p. A shell may have gaps between its marks, so its centre is a mean and needn't be a level. Weight in a distant band can pull a mark far out, and the centre too.", "Densities of states are of both spins, and are converged to about 5%, except beside narrow peaks and in dips. Those at the Fermi level are averaged over about 0.1 eV, so beside a steep edge they take in its tail.", "The rest of the states lies in shells that aren't named, such as most elements' outer s, or in no orbital, as between the atoms. Most metals' empty p shells aren't projected on, so their neighbours' counts and shares take in part of that weight.", "These states are calculated without spin–orbit coupling, which would split Bi 6p and Te 5p."], "values": {"filled_shells": {"Bi 6s": {"electrons_per_atom": 1.9, "centre_eV": -11.13, "lower_mark_eV": -12.7, "upper_mark_eV": -6.1}, "Bi 6p": {"electrons_per_atom": 3.0, "centre_eV": -3.23, "lower_mark_eV": -6.4, "upper_mark_eV": -0.9}, "Pd 4d": {"electrons_per_atom": 9.2, "centre_eV": -3.55, "lower_mark_eV": -5.0, "upper_mark_eV": -2.1}, "Te 5s": {"electrons_per_atom": 1.8, "centre_eV": -11.73, "lower_mark_eV": -12.9, "upper_mark_eV": -6.9}, "Te 5p": {"electrons_per_atom": 4.2, "centre_eV": -3.42, "lower_mark_eV": -5.6, "upper_mark_eV": -0.9}}, "states_at_the_fermi_level_per_eV_per_atom": 0.52, "mean_states_per_eV_per_atom_in_ranges_from_the_fermi_level": {"−1.5 to 0 eV": 0.43, "−0.3 to 0 eV": 0.47, "0 to 0.3 eV": 0.49, "0 to 1.5 eV": 0.41}, "shares_at_the_fermi_level_percent": {"Te 5p": 36, "Bi 6p": 26, "Pd 4d": 26, "Bi 6s": 5, "Te 5s": 3, "the rest": 4}, "states_at_the_fermi_level_per_eV_per_atom_of_its_element": {"Bi 6s": 0.082, "Bi 6p": 0.41, "Pd 4d": 0.4, "Te 5s": 0.048, "Te 5p": 0.56}}, "structure": {"cell": {"a": 4.22, "b": 5.5, "c": 6.698}, "sites": [["Bi", "2a", 0, 0.026, 0], ["Pd", "2a", 0, 0.2597, 0.3652], ["Te", "2a", 0, 0.4631, 0.7324]], "relaxed_in": "r²SCAN+rVV10", "starting_structure": "a calculated one from the Alexandria database"}, "ground_state": {"method": "r²SCAN+rVV10", "program": "our DFT code", "energy_above_hull_meV_per_atom": 19, "magnetic_order": "none"}, "notes_on_the_results": {"notes": ["Within 1.5 eV of the Fermi level the density of states, per eV and atom and averaged over about 0.1 eV, is highest (0.70) at the upper end of that range. Within 1.5 eV of the Fermi level it is lowest (0.26) at +0.75 eV.", "The remaining notes are on the crystal's structure and ground state.", "The crystal lies 19 meV per atom above another structure of this formula, one from the Materials Project in space group P2_13."]}, "run_times": {"this_property": ["Our DFT code, r²SCAN+rVV10 single point with density of states (6 atoms, 378 k-points, 1,920-point k-mesh for the density of states): 43 s on 16 vCPUs (AMD EPYC)."]}}